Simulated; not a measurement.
{"formula": "Fe2OBr3", "space_group": "C2/m", "property": "band gap", "method": {"name": "HSE06, without phonons or spin–orbit coupling", "program": "dft", "known_error": "In our tests on 44 magnetic insulators of 3d metals, HSE06 missed the measured gap, mostly an edge of absorption, by 0.7 eV on average, and was usually too wide."}, "notes": ["Whether the gap is direct is judged in the zone of the magnetic cell, which is twice as large as the crystal's primitive cell and folds its bands.", "The remaining notes are on the crystal's structure and ground state.", "r²SCAN+U+rVV10 can choose the wrong magnetic order, or give one to a crystal that really has none."], "caution": "The crystal's structure or ground state is in some doubt; see the notes after the results.", "values": {"band_gap_eV": 1.72, "gap_type": "indirect, but nearly direct", "least_direct_gap_eV": 1.73, "sizes_of_the_largest_moments_within_atomic_spheres_μB": {"Fe": 3.87}}, "structure": {"cell": {"a": 16.611, "b": 3.444, "c": 9.738, "beta": 109.63}, "sites": [["Fe", "4i", 0.0785, 0, 0.2495], ["Fe", "4i", 0.4125, 0, 0.0372], ["O", "4i", 0.4563, 0, 0.8636], ["Br", "4i", 0.077, 0, 0.7473], ["Br", "4i", 0.2011, 0, 0.1361], ["Br", "4i", 0.3587, 0, 0.5485]], "relaxed_in": "r²SCAN+U+rVV10 (U = 2.5 eV on Fe)", "starting_structure": "a calculated one from the Alexandria database"}, "ground_state": {"method": "r²SCAN+U+rVV10", "program": "dft", "energy_above_hull_meV_per_atom": 140, "band_gap_eV": 1.19, "magnetic_order": "antiferromagnetic"}, "notes_on_the_results": {"notes": ["The remaining notes are on the crystal's structure and ground state.", "In rougher runs, whose k-points may differ, another magnetic order lies only 0.9 meV per Fe below the one that is given, and has a gap in r²SCAN+U+rVV10 that is about 0.4 eV narrower.", "In its magnetic order, a distortion strains the crystal by up to 0.9% and shifts atoms by up to 0.06 Å, which is averaged out in the structure that is given."]}, "run_times": {"this_property": ["HSE06 single point with band energies (24 atoms, 18 k-points, bands at 7 k-points, spin-polarised): 75 s on 32 vCPUs (Intel Xeon)."]}}